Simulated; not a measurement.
{"formula": "CoNi2Pt6", "space_group": "Fmmm", "property": "electric field gradients and quadrupole couplings", "method": {"name": "r²SCAN", "program": "our DFT code", "known_error": "These runs use our DFT code's usual PAW data, as the ground state did."}, "notes": ["The gradients are for atoms at rest. Vzz is the tensor's principal value of largest size. A coupling is the size of eQVzz/h, for the isotope's tabulated quadrupole moment Q (Stone, IAEA, INDC(NDS)-0833, 2021). A site's number counts its element's sites in the structure's order.", "Spin–orbit coupling is left out, which can move the gradients at and beside Pt. In our tests it moved some heavy elements' by next to nothing, and Bi's in Bi₂Se₃ by over half.", "The gradients are those of the magnetic state, whose order, uneven filling of the orbitals or slight distortion can give a site a gradient or an asymmetry that the structure's symmetry forbids. Where it makes a site's atoms differ, the largest is given. An NQR line leaves out the hyperfine field of that order, which would split it.", "The remaining notes are on the crystal's structure and ground state.", "r²SCAN can give a metal moments that are too large, or that the real one lacks, and can choose the wrong order."], "caution": "Some of these results are doubtful; see the notes after them.", "values": {"sites": {"Co": {"Vzz_1e21_V_per_m2": -7.98, "asymmetry": 0.11, "isotope": "59Co", "quadrupole_coupling_size_MHz": 81.1, "highest_NQR_line_MHz": 17.4}, "Ni": {"Vzz_1e21_V_per_m2": 3.71, "asymmetry": 0.03, "isotope": "61Ni", "quadrupole_coupling_size_MHz": 14.5, "highest_NQR_line_MHz": 7.27}, "Pt1": {"Vzz_1e21_V_per_m2": 2.92, "asymmetry": 0.41, "Vzz_axis": "along b"}, "Pt2": {"Vzz_1e21_V_per_m2": 3.63, "asymmetry": 0.19, "Vzz_axis": "at 48° to its shortest bond (to Ni)"}}}, "structure": {"cell": {"a": 3.864, "b": 11.199, "c": 11.593}, "sites": [["Co", "4a", 0, 0, 0], ["Ni", "8i", 0, 0, 0.3351], ["Pt", "8h", 0, 0.3426, 0], ["Pt", "16m", 0, 0.1568, 0.1669]], "relaxed_in": "r²SCAN", "starting_structure": "a guess, made by putting other elements into another crystal's structure, and relaxing or resizing it with learned potentials"}, "ground_state": {"method": "r²SCAN", "program": "our DFT code", "energy_above_hull_meV_per_atom": 0, "magnetic_order": "ferromagnetic"}, "notes_on_the_results": {"notes": ["By Löwdin's projections in our DFT code, Pt1's d orbitals hold 9.02 electrons, and dxy + dx²−y² − (dxz + dyz)/2 − dz² is −0.06, with z along the axis of Vzz; Pt2's d orbitals hold 9.01 electrons, and dxy + dx²−y² − (dxz + dyz)/2 − dz² is −0.05, with z along the axis of Vzz. These counts move charge from anions to cations, so they compare only between sites with like neighbours, and to about 0.03 electron. A positive imbalance makes Vzz more positive, but uneven p orbitals, which aren't counted, often outweigh it.", "The gradient at Pt1 and Pt2 is what is left of large parts that cancel.", "The gradient at Ni is less sure than the known error says. In our repeats of gradients over 0.3 × 10²¹ V/m² that passed our other checks, our DFT code's and VASP's sizes differed by over a quarter at 17 of 48 sites of Ni, against 4% of the sites of most other elements.", "At Co and Ni, a coarser mesh of k-points may change the gradient by up to a quarter, or by 0.04 × 10²¹ V/m² where it is small.", "We haven't compared a gradient at Pt1 and Pt2 with measurement, so the known error doesn't cover it."]}, "run_times": {"this_property": ["Our DFT code, r²SCAN single point with electric field gradients (9 atoms, 3,000 k-points, spin-polarised): 4.0 min on 16 vCPUs (Intel Xeon).", "Our DFT code, r²SCAN single point with electric field gradients on a coarser k-mesh as a check (9 atoms, 1,536 k-points, spin-polarised): 2.1 min on 16 vCPUs (Intel Xeon).", "Our DFT code, r²SCAN single point (9 atoms, 1,296 k-points, spin-polarised): 1.9 min on 16 vCPUs (AMD EPYC).", "Together these used 2.2 vCPU-hours."]}}